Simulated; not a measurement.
{"formula": "Na3Np2VSe6", "space_group": "C2/m", "property": "orbital make-up of the electronic states", "method": {"name": "r²SCAN, with Löwdin's projections of the states", "program": "our DFT code", "known_error": "In our tests on 61 crystals, our DFT code and VASP agreed within 0.05 eV on a centre and 1 point on a share nine times in ten, but another choice of orbitals often changes a share by 10 to 60% of itself, and typically moves a centre by 0.1 eV, or by 0.3 for an early metal's d and 0.7 for a metal's p."}, "notes": ["Our DFT code projects the states on free atoms' orbitals, made orthogonal by Löwdin's method, and our own script averages over energy, so counts and shares are approximate.", "A shell's centre is the mean energy of the middle 80% of its filled states, over all its element's atoms, and its marks are the means around their 10% and 90% points. Its count includes its share of the bonds, so a formally empty shell has one too.", "Energies are from the Fermi level, and states are counted down to −12 eV, or −17 for Np 6d, V 3d and Se 4p. A shell may have gaps between its marks, so its centre is a mean and needn't be a level. Weight in a distant band can pull a mark far out, and the centre too.", "In reality the 5f states of Np are much changed by spin–orbit coupling and by correlation, which are left out, so their figures are only a rough guide.", "Densities of states are of both spins, and are converged to about 5%, except beside narrow peaks and in dips. Those at the Fermi level are averaged over about 0.1 eV, so beside a steep edge they take in its tail.", "The rest of the states lies in shells that aren't named, such as most elements' outer s, or in no orbital, as between the atoms. Most metals' empty p shells aren't projected on, so their neighbours' counts and shares take in part of that weight.", "The d shell of Np is wide enough to take in part of the neighbours' states, so its weight in the filled states and at the Fermi level can be too high.", "These states are calculated without spin–orbit coupling, which would split Se 4p.", "The remaining notes are on the crystal's structure and ground state.", "A partly filled 5f shell has several states in r²SCAN, and a calculation can end in one that is up to 0.1 eV per atom above the lowest, with another gap and another ranking of the magnetic orders.", "The ground state's moments on neptunium are the spins alone, without the orbital moments that spin–orbit coupling brings. The real moments on neptunium, and their order, may be quite different, or they may vanish.", "r²SCAN puts the filled 5f levels of neptunium too high and the empty ones too low, which can close a gap, and then makes its magnetic order unreliable.", "The ground state's two gaps alone don't show whether spin–orbit coupling has inverted the bands.", "r²SCAN can give a metal moments that are too large, or that the real one lacks, and can choose the wrong order."], "caution": "The crystal's structure or ground state is in some doubt; see the notes after the results.", "structure": {"cell": {"a": 7.088, "b": 12.197, "c": 7.322, "beta": 108.57}, "sites": [["Na", "2a", 0, 0, 0], ["Na", "4g", 0, 0.3321, 0], ["Np", "4h", 0, 0.1673, 0.5], ["V", "2d", 0, 0.5, 0.5], ["Se", "4i", 0.2621, 0, 0.7258], ["Se", "8j", 0.235, 0.3421, 0.7279]], "relaxed_in": "r²SCAN", "starting_structure": "a calculated one from the Alexandria database"}, "values": {"filled_shells": {"Np 6d": {"electrons_per_atom": 2.1, "centre_eV": null, "lower_mark_eV": null, "upper_mark_eV": -2.1}, "Np 5f": {"electrons_per_atom": 4.1, "centre_eV": -0.96, "lower_mark_eV": -2.3, "upper_mark_eV": -0.4}, "V 3d": {"electrons_per_atom": 3.7, "centre_eV": -1.23, "lower_mark_eV": -3.3, "upper_mark_eV": -0.3}, "Se 4p": {"electrons_per_atom": 4.8, "centre_eV": -2.83, "lower_mark_eV": -4.1, "upper_mark_eV": -1.8}}, "states_at_the_fermi_level_per_eV_per_atom": 0.18, "mean_states_per_eV_per_atom_in_ranges_from_the_fermi_level": {"−1.5 to 0 eV": 0.56, "−0.3 to 0 eV": 0.3, "0 to 0.3 eV": 0.28, "0 to 1.5 eV": 0.38}, "shares_at_the_fermi_level_percent": {"Np 5f": 61, "Se 4p": 18, "V 3d": 16, "Np 6d": 3, "the rest": 2}, "states_at_the_fermi_level_per_eV_per_atom_of_its_element": {"Np 6d": 0.035, "Np 5f": 0.65, "V 3d": 0.35, "Se 4p": 0.063}}, "ground_state": {"method": "r²SCAN", "program": "our DFT code", "energy_above_hull_meV_per_atom": 15, "magnetic_order": "ferromagnetic", "kind_of_order_is_decided_in_this_method": false}, "notes_on_the_results": {"notes": ["Part of Np 6d lies far down, among the s bands, which pull its lower mark down to −12.9 eV, and can pull its centre too, which comes out at −4.42 eV, so neither is given as a value.", "Within 1.5 eV of the Fermi level the density of states, per eV and atom and averaged over about 0.1 eV, is highest (1.50) at −0.80 eV. It stays above half of that from −0.97 to −0.48 eV. Unaveraged, it is under 0.002, as in a gap or a very light band, from about +0.32 to +0.87 eV.", "The remaining notes are on the crystal's structure and ground state.", "The magnetic order is undecided, since an order that lay near or below parallel spins in rougher runs has no final run on this structure.", "The ground state's bands, in r²SCAN, touch or overlap only slightly, and that functional can close a real gap."]}, "run_times": {"this_property": ["Our DFT code, r²SCAN single point with density of states (24 atoms, 120 k-points, 630-point k-mesh for the density of states, spin-polarised): 19 min on 16 vCPUs (Intel Xeon)."]}}